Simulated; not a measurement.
{"material": "amorphous SiO₂/largely crystalline HfO₂ with an oxide layer of 50% In and 50% Th", "family": "dipole layers between amorphous silica and largely crystalline hafnia", "design": {"dopant": "Th", "codopant": "In", "share": 50}, "added_cations_1e14_per_cm2": {"In": 3.63, "Th": 3.63}, "method": "Learned potentials made this structure. NEP89 quenched the two films, and PET-MAD relaxed them, and then, with every mass set to 25 u, melted the middle of the stack at 5000 K, held it at 3200 K for 4.5 ps, cooled it to 1400 K in 9 ps and then to 100 K, and relaxed it. r²SCAN at 500 eV (PAW, Γ point, dipole correction) then relaxed it for up to 12 steps, towards 0.12 eV/Å. Atoms tagged 0 stayed where the potentials put them, and those tagged 2 moved as one body. The undoped stacks' and crystalline oxides' values were calculated beforehand in the DFT code, with the same PAW files. A threshold shift is the vacuum step of a blank, which is the same stack with a layer of HfO₂, less this stack's.", "check_against_measurements": "This method missed its check: for six elements, differences between mean shifts were 0.32 V off, where 0.25 was allowed and predicting no change gives 0.44. That supports a large change's direction, and not its size. The other quantities are unchecked. No measured shift was compared for In. No measured shift was compared for Th.", "limits": "There is no silicon channel, gate metal or fixed charge, and the layer was put at the interface by hand. The potentials have no explicit long-range electrostatics. PET-MAD's energies favour large dipoles more than r²SCAN's do, so it probably exaggerates differences between layers. The slab's free faces can set its gap. The melt's height is fixed by an assumed volume for each oxide, which the added thickness mostly repeats.", "note": "This is one small glass. Its step scatters from glass to glass by 0.6 to 1.2 V, depending on the layer, so only the mean of many is a prediction. A state's shares are as the DFT code divides it among the atoms, and another division would give other shares.", "zero_of_the_shifts": "The blank only adds HfO₂ to HfO₂, which should shift nothing, yet its vacuum step lies 0.26 ± 0.05 V from that of the stack with no layer, for an unknown cause. So the zero of these shifts is unsure by about that much, and those from the blank were mostly more negative than the measured ones. This layer's mean shift is negative from the blank and positive from the stack with no layer, so the calculation doesn't show which way it moves a threshold.", "threshold_shift_of_all_cells_V": {"mean": -0.2, "standard_error": 0.065, "cells": 126, "mean_from_the_stack_with_no_layer": 0.063}, "r2SCAN": {"vacuum_step_hafnia_less_silica_eV": 0.433, "slab_gap_eV": 2.776, "highest_filled_state_shares": {"O": 0.95, "Si": 0.0, "Hf": 0.05, "Th": 0.0, "In": 0.0}, "lowest_empty_state_shares": {"O": 0.56, "Si": 0.05, "Hf": 0.03, "Th": 0.04, "In": 0.32}, "threshold_shift_V": -1.723, "largest_force_left_eV_per_angstrom": 0.105, "dopants": {"In": {"effective_coordination_number": 4.29, "oxygen_bond_angstrom": 2.107, "share_of_its_oxygens_on_Si": 0.21, "share_of_its_oxygens_on_Hf": 0.57}, "Th": {"effective_coordination_number": 5.22, "oxygen_bond_angstrom": 2.291, "share_of_its_oxygens_on_Si": 0.05, "share_of_its_oxygens_on_Hf": 0.85}}, "Si_O_Si_bridges": 46, "oxygens_on_one_Si": 4, "O_O_bonds": 0}, "structure_from_the_learned_potentials": {"cell_angstrom": [10.5, 10.5, 30.0], "elements": "O Si O Si O O O Si Si Si Si O O O O O O O Si O O O O O O O O Si Si O O O Si Si Si Si O O O O O Si O Si Si O O Si O O O Si Si Si O O Si O O O O O O O O O O Si Si O O Si O O O Hf Hf O O O O Hf Hf O O Hf O O O Hf Hf O Hf O O O O O O Hf Hf Hf O Hf Hf O O O O O O O O O Hf Hf Hf O O O O Hf Hf O O O Hf O O Hf O Hf Hf O Hf O O O O Hf O O O O Th Th O In O O In O O O O In Th O O In Th O O O O O", "tags": "0001110010001000011100110010001011000011000011100001111111001111101111101221112211222212211111211122221112111111111222212222221111212121221222221111111111111111111111", "positions_angstrom": [[5.39, 8.342, 6.075], [2.246, 3.444, 6.159], [2.34, 6.485, 8.143], [2.417, 8.977, 11.726], [9.103, 5.193, 10.932], [6.284, 9.042, 13.028], [1.194, 2.421, 5.441], [0.856, 8.887, 6.657], [7.82, 4.392, 10.331], [4.861, 2.137, 6.773], [2.404, 6.354, 6.514], [0.125, 1.775, 7.766], [9.691, 9.522, 10.577], [1.341, 10.381, 6.22], [5.27, 7.155, 8.39], [6.27, 3.005, 6.785], [5.158, 4.375, 8.634], [3.23, 3.625, 10.154], [1.587, 1.321, 11.49], [5.298, 6.675, 12.639], [3.773, 2.955, 5.866], [7.704, 4.504, 8.669], [7.53, 9.424, 15.227], [9.773, 0.528, 15.977], [3.962, 6.274, 6.145], [1.108, 8.76, 8.255], [2.422, 8.07, 10.4], [6.443, 4.4, 7.638], [5.823, 9.786, 6.689], [7.312, 9.922, 6.1], [7.378, 0.336, 10.558], [1.628, 7.661, 5.919], [5.565, 5.119, 12.462], [6.876, 1.753, 11.199], [0.986, 2.712, 8.746], [5.941, 8.342, 9.246], [6.418, 5.698, 6.646], [5.719, 9.681, 8.317], [2.175, 2.576, 12.336], [9.937, 8.16, 15.503], [4.353, 1.982, 8.324], [0.433, 1.247, 6.263], [5.031, 0.62, 6.215], [8.786, 10.09, 6.652], [10.14, 9.742, 12.105], [5.178, 8.464, 10.663], [3.616, 8.584, 12.746], [1.553, 7.498, 9.156], [9.752, 8.802, 6.389], [9.444, 0.815, 5.801], [1.853, 4.984, 5.824], [2.709, 3.967, 11.642], [0.143, 5.158, 10.422], [5.154, 8.208, 12.254], [2.585, 0.059, 11.448], [0.199, 0.819, 12.272], [7.708, 8.68, 13.819], [5.481, 2.327, 10.571], [0.121, 3.906, 9.394], [8.699, 10.322, 8.268], [7.535, 8.352, 9.584], [6.468, 4.927, 11.108], [4.039, 4.47, 12.417], [0.348, 6.62, 9.769], [1.357, 1.72, 9.966], [2.088, 3.343, 7.758], [1.396, 4.932, 11.487], [8.316, 9.791, 9.731], [4.581, 3.092, 9.453], [8.022, 2.832, 10.756], [6.746, 1.683, 12.808], [5.295, 6.881, 6.789], [0.961, 8.828, 12.51], [7.813, 0.511, 24.555], [7.485, 9.261, 22.741], [4.737, 5.406, 20.278], [9.005, 9.237, 16.855], [3.668, 7.252, 20.011], [10.254, 0.516, 24.504], [4.956, 9.267, 22.545], [8.587, 6.147, 19.79], [0.959, 1.272, 17.002], [1.123, 4.011, 23.03], [2.562, 4.01, 24.557], [5.004, 7.516, 24.503], [8.959, 5.761, 24.13], [5.425, 0.752, 15.782], [7.813, 4.011, 24.559], [2.236, 2.261, 22.742], [4.013, 3.437, 17.524], [7.482, 4.335, 19.057], [0.942, 3.926, 20.958], [7.524, 0.293, 19.662], [3.18, 10.128, 19.81], [2.563, 0.51, 24.556], [9.341, 4.143, 14.01], [8.912, 9.563, 13.092], [1.353, 0.987, 20.858], [7.485, 2.262, 22.743], [3.708, 5.76, 24.131], [3.708, 9.26, 24.13], [6.373, 4.012, 23.031], [5.993, 0.291, 20.89], [10.44, 5.606, 20.368], [10.232, 2.255, 20.397], [2.235, 9.261, 22.742], [2.067, 0.166, 15.793], [6.195, 7.568, 20.947], [6.453, 4.271, 20.776], [7.551, 2.189, 18.974], [10.433, 1.07, 18.712], [7.422, 0.083, 17.542], [1.606, 6.363, 16.138], [3.72, 5.196, 18.302], [3.333, 1.701, 19.912], [1.122, 0.511, 23.031], [8.959, 2.262, 24.132], [10.254, 4.016, 24.5], [10.208, 2.268, 22.546], [3.889, 3.571, 20.229], [7.814, 7.511, 24.556], [1.123, 7.511, 23.028], [8.958, 9.261, 24.131], [2.563, 7.51, 24.554], [10.207, 9.27, 22.544], [10.207, 5.77, 22.545], [4.643, 9.003, 20.508], [2.316, 2.323, 18.268], [9.07, 0.624, 20.824], [6.554, 1.866, 17.162], [2.235, 5.76, 22.742], [7.279, 7.512, 19.2], [6.373, 7.511, 23.03], [5.865, 9.131, 18.908], [6.372, 0.51, 23.03], [6.115, 5.939, 18.847], [7.486, 5.76, 22.744], [10.254, 7.516, 24.501], [4.774, 1.631, 18.374], [3.708, 2.26, 24.132], [4.958, 2.267, 22.548], [5.003, 4.015, 24.503], [5.004, 0.513, 24.502], [4.957, 5.77, 22.546], [0.423, 9.504, 19.966], [5.58, 9.229, 16.61], [0.392, 2.977, 16.095], [0.144, 5.023, 16.788], [9.448, 3.868, 19.471], [7.418, 7.862, 17.189], [7.948, 5.396, 14.899], [4.14, 3.221, 15.601], [7.887, 7.102, 13.8], [8.58, 5.064, 16.843], [3.553, 8.249, 16.841], [5.581, 2.47, 14.362], [9.378, 2.137, 14.414], [0.834, 5.862, 18.614], [0.793, 7.459, 20.851], [2.611, 6.86, 18.114], [1.566, 8.544, 15.519], [6.269, 4.495, 13.778], [8.744, 9.056, 19.165], [6.057, 3.774, 17.596], [7.477, 2.501, 15.482], [0.588, 9.145, 17.669]]}, "structure_after_r2SCAN": {"cell_angstrom": [10.5, 10.5, 30.0], "elements": "O Si O Si O O O Si Si Si Si O O O O O O O Si O O O O O O O O Si Si O O O Si Si Si Si O O O O O Si O Si Si O O Si O O O Si Si Si O O Si O O O O O O O O O O Si Si O O Si O O O Hf Hf O O O O Hf Hf O O Hf O O O Hf Hf O Hf O O O O O O Hf Hf Hf O Hf Hf O O O O O O O O O Hf Hf Hf O O O O Hf Hf O O O Hf O O Hf O Hf Hf O Hf O O O O Hf O O O O Th Th O In O O In O O O O In Th O O In Th O O O O O", "tags": "0001110010001000011100110010001011000011000011100001111111001111101111101221112211222212211111211122221112111111111222212222221111212121221222221111111111111111111111", "positions_angstrom": [[5.39, 8.342, 6.075], [2.246, 3.444, 6.159], [2.34, 6.485, 8.143], [2.459, 8.975, 11.67], [9.112, 5.187, 10.928], [6.272, 8.956, 13.064], [1.194, 2.421, 5.441], [0.856, 8.887, 6.657], [7.836, 4.375, 10.332], [4.861, 2.137, 6.773], [2.404, 6.354, 6.514], [0.125, 1.775, 7.766], [9.781, 9.481, 10.447], [1.341, 10.381, 6.22], [5.27, 7.155, 8.39], [6.27, 3.005, 6.785], [5.158, 4.375, 8.634], [3.243, 3.582, 10.164], [1.586, 1.291, 11.463], [5.216, 6.614, 12.559], [3.773, 2.955, 5.866], [7.704, 4.504, 8.669], [7.728, 9.438, 15.078], [9.942, 0.511, 15.813], [3.962, 6.274, 6.145], [1.108, 8.76, 8.255], [2.485, 8.064, 10.348], [6.443, 4.4, 7.638], [5.823, 9.786, 6.689], [7.312, 9.922, 6.1], [7.428, 0.301, 10.54], [1.628, 7.661, 5.919], [5.581, 5.065, 12.479], [6.935, 1.729, 11.162], [0.986, 2.712, 8.746], [5.941, 8.342, 9.246], [6.418, 5.698, 6.646], [5.719, 9.681, 8.317], [2.129, 2.548, 12.319], [10.102, 8.166, 15.196], [4.353, 1.982, 8.324], [0.433, 1.247, 6.263], [5.031, 0.62, 6.215], [8.786, 10.09, 6.652], [10.176, 9.659, 11.997], [5.197, 8.484, 10.664], [3.62, 8.574, 12.72], [1.553, 7.498, 9.156], [9.752, 8.802, 6.389], [9.444, 0.815, 5.801], [1.853, 4.984, 5.824], [2.722, 3.932, 11.656], [0.157, 5.152, 10.437], [5.156, 8.164, 12.248], [2.62, 0.056, 11.401], [0.196, 0.74, 12.195], [7.764, 8.578, 13.742], [5.537, 2.302, 10.528], [0.121, 3.906, 9.394], [8.699, 10.322, 8.268], [7.542, 8.328, 9.554], [6.484, 4.88, 11.113], [4.067, 4.377, 12.422], [0.362, 6.621, 9.785], [1.365, 1.702, 9.94], [2.088, 3.343, 7.758], [1.422, 4.918, 11.477], [8.348, 9.752, 9.717], [4.602, 3.082, 9.462], [8.072, 2.806, 10.689], [6.815, 1.662, 12.75], [5.295, 6.881, 6.789], [1.001, 8.777, 12.407], [8.111, 0.352, 24.323], [7.782, 9.102, 22.51], [5.036, 5.317, 20.052], [9.238, 9.172, 16.651], [3.92, 7.146, 19.807], [10.551, 0.357, 24.272], [5.254, 9.108, 22.313], [8.867, 6.024, 19.588], [1.196, 1.208, 16.791], [1.42, 3.852, 22.798], [2.86, 3.851, 24.325], [5.301, 7.356, 24.272], [9.256, 5.602, 23.898], [5.579, 0.628, 15.641], [8.11, 3.852, 24.327], [2.533, 2.102, 22.51], [4.184, 3.368, 17.451], [7.754, 4.212, 18.825], [1.236, 3.754, 20.722], [7.815, 0.17, 19.466], [3.467, 10.012, 19.615], [2.861, 0.351, 24.324], [9.468, 4.208, 14.022], [8.89, 9.354, 12.836], [1.611, 0.822, 20.631], [7.783, 2.103, 22.511], [4.005, 5.601, 23.899], [4.006, 9.1, 23.898], [6.67, 3.853, 22.8], [6.284, 0.121, 20.669], [10.706, 5.438, 20.158], [10.504, 2.105, 20.184], [2.533, 9.102, 22.51], [2.187, 0.08, 15.52], [6.463, 7.404, 20.709], [6.717, 4.159, 20.549], [7.795, 2.065, 18.791], [10.662, 0.894, 18.485], [7.637, -0.037, 17.366], [1.756, 6.258, 15.897], [3.994, 5.189, 18.054], [3.55, 1.575, 19.778], [1.419, 0.352, 22.799], [9.256, 2.102, 23.9], [10.551, 3.857, 24.269], [10.505, 2.109, 22.314], [4.168, 3.481, 19.898], [8.111, 7.352, 24.324], [1.42, 7.352, 22.796], [9.256, 9.102, 23.899], [2.86, 7.35, 24.322], [10.504, 9.111, 22.313], [10.504, 5.611, 22.313], [4.916, 8.869, 20.294], [2.511, 2.18, 18.125], [9.355, 0.473, 20.629], [6.679, 1.717, 17.072], [2.533, 5.6, 22.51], [7.558, 7.372, 18.978], [6.67, 7.352, 22.798], [6.101, 8.947, 18.668], [6.67, 0.351, 22.798], [6.397, 5.82, 18.602], [7.783, 5.601, 22.512], [10.552, 7.357, 24.269], [4.975, 1.48, 18.239], [4.005, 2.101, 23.9], [5.255, 2.108, 22.316], [5.3, 3.856, 24.271], [5.301, 0.354, 24.27], [5.254, 5.611, 22.315], [0.663, 9.345, 19.759], [5.798, 9.076, 16.429], [0.589, 2.911, 15.929], [0.331, 4.931, 16.565], [9.695, 3.72, 19.308], [7.69, 7.727, 16.941], [7.983, 5.315, 14.94], [4.167, 3.098, 15.521], [7.804, 6.994, 13.792], [8.759, 4.913, 16.814], [3.722, 8.145, 16.598], [5.65, 2.38, 14.335], [9.465, 2.148, 14.36], [1.092, 5.661, 18.391], [1.08, 7.299, 20.6], [2.793, 6.79, 17.931], [1.759, 8.418, 15.288], [6.298, 4.471, 13.785], [9.005, 8.931, 18.946], [6.227, 3.644, 17.438], [7.565, 2.468, 15.378], [0.804, 8.95, 17.432]]}, "run_times": ["melt and quench of 2 cells with the learned potential PET-MAD, 64 runs (166 atoms): 2,127 to 7,478 s each on 4 vCPUs (AMD EPYC, Intel Xeon).", "r²SCAN relaxation, 128 runs (166 atoms): 109 to 1,569 s each on 16 vCPUs (AMD EPYC, Intel Xeon).", "HSE06 single point, 4 runs (166 atoms): 486 to 1,029 s each on 16 vCPUs (AMD EPYC, Intel Xeon)."]}